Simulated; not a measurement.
{"formula": "Sc6AgTe2", "space_group": "Pnma", "property": "a calculation that gave no result", "of": {"calculation": "magnetocrystalline anisotropy", "settings": {"functional": "r2SCAN", "self-consistent": false}}, "method": {"name": "magnetocrystalline anisotropy, for the crystal as relaxed in r²SCAN", "program": "dft"}, "caution": "The crystal's structure or ground state is in some doubt; see the notes after the results.", "structure": {"cell": {"a": 20.354, "b": 3.868, "c": 10.778}, "sites": [["Sc", "4c", 0.0073, 0.25, 0.109], ["Sc", "4c", 0.1073, 0.25, 0.8196], ["Sc", "4c", 0.1625, 0.25, 0.5313], ["Sc", "4c", 0.2688, 0.25, 0.2433], ["Sc", "4c", 0.3628, 0.25, 0.5633], ["Sc", "4c", 0.4723, 0.25, 0.875], ["Ag", "4c", 0.4227, 0.25, 0.1367], ["Te", "4c", 0.1255, 0.25, 0.2695], ["Te", "4c", 0.234, 0.25, 0.9595]], "relaxed_in": "r²SCAN", "starting_structure": "a measured one from the Crystallography Open Database"}, "ground_state": {"method": "r²SCAN", "program": "dft", "energy_above_hull_meV_per_atom": 6, "magnetic_order": "ferromagnetic", "kind_of_order_is_decided_in_this_method": false}, "notes_on_the_results": {"notes": ["The anisotropy is not settled, since the spins' response to spin–orbit coupling could not be solved.", "The remaining notes are on the crystal's structure and ground state.", "The magnetic order is undecided, since the lowest states are too close to rank with confidence. DFT often gives a metal weak moments that the real one lacks, so this one's may not be real."]}, "run_times": {"this_calculation": ["r²SCAN single point with force-theorem magnetic anisotropy, stopped by an error (36 atoms, 72 k-points, spin-polarised): 9.8 min on 16 vCPUs (AMD EPYC)."]}}